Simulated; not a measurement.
{"formula": "Zr5Si3", "space_group": "P6_3/mcm", "property": "sound speeds, the Debye temperature, and rough estimates of the thermal conductivity", "method": {"name": "Christoffel's equation for sound, starting from the crystal as relaxed in r²SCAN", "program": "dft", "run_in": "r²SCAN", "by_quantity": ["Debye temperature, longitudinal speed of sound, transverse speed of sound: r²SCAN, from the elastic constants"], "in_general": "The elastic constants, from strained cells in the ground state's own method, give the speeds and the Debye temperature. Cahill's model gives the conductivity of a glass, and Slack's formula a rough one for the crystal, with no scattering calculated and the anharmonicity guessed from Poisson's ratio. In our test on 51 measured crystals, with r²SCAN's elastic constants, Slack's was typically off by a factor of 2.6, either way. The ground state's own program gives the stresses. Our own scripts fit the elastic constants to them, and apply the published formulas."}, "structure": {"cell": {"a": 7.997, "c": 5.573}, "sites": [["Zr", "4d", "1/3", "2/3", 0], ["Zr", "6g", 0.2543, 0, 0.25], ["Si", "6g", 0.6112, 0, 0.25]], "relaxed_in": "r²SCAN", "starting_structure": "a measured one from the Crystallography Open Database"}, "values": {"longitudinal_sound_speed_of_a_polycrystal_in_km/s": 6.57, "shear_sound_speed_of_a_polycrystal_in_km/s": 3.9, "Debye_mean_of_the_sound_speeds_in_km/s": 4.32, "highest_sound_speed_in_any_direction_in_km/s": 6.81, "lowest_sound_speed_in_any_direction_in_km/s": 3.76, "acoustic_impedance_of_a_polycrystal_in_MRayl": 38.2, "Debye_temperature_from_the_elastic_constants_in_K": 479, "least_lattice_thermal_conductivity_at_300_K_by_Cahill's_model_in_W/(m_K)": 0.96, "lattice_thermal_conductivity_at_300_K_by_Slack's_formula_in_W/(m_K)": null}, "notes_on_the_results": {"notes": ["Sound, from the elastic constants by the DFT code's r²SCAN: in a polycrystal 6.57 km/s lengthwise and 3.90 in shear, from a bulk modulus of 133 GPa, a shear modulus of 88.5 GPa and a density of 5.82 g/cm³. Its acoustic impedance is 38.2 MRayl.", "The three waves' speeds in km/s are 6.81, 3.89 and 3.76 along a; 6.51, 3.76 and 3.76 along c. Over all directions they range from 3.76 to 6.81.", "Debye temperature: 479 K, from a mean speed of 4.32 km/s, which is over the single crystal's directions and weights the slowest waves most.", "Cahill's model gives 0.96 W/(m K) at 300 K for the conductivity that its lattice would have as a glass, which is roughly the least that it could have.", "In r²SCAN it is a metal, whose electrons carry and scatter heat, so Slack's estimate is left out."]}, "run_times": {"this_calculation": ["r²SCAN relaxation in a fixed cell for the elastic constants, 4 runs (16 atoms, 972 k-points): from 22 s (3 steps) to 4.5 min (5 steps) on 16 vCPUs, summing to 7.1 min."]}}